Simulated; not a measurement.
{"formula": "TlBi2O4Cl", "space_group": "P4/mmm", "property": "orbital make-up of the electronic states", "method": {"name": "r²SCAN, with Löwdin's projections of the states", "program": "our DFT code", "known_error": "In our tests on 61 crystals, our DFT code and VASP agreed within 0.05 eV on a centre and 1 point on a share nine times in ten, but another choice of orbitals often changes a share by 10 to 60% of itself, and typically moves a centre by 0.1 eV, or by 0.3 for an early metal's d and 0.7 for a metal's p."}, "notes": ["Our DFT code projects the states on free atoms' orbitals, made orthogonal by Löwdin's method, and our own script averages over energy, so counts and shares are approximate.", "A shell's centre is the mean energy of the middle 80% of its filled states, over all its element's atoms, and its marks are the means around their 10% and 90% points. Its count includes its share of the bonds, so a formally empty shell has one too.", "What a shell has below the lowest energy that is counted, as in the 2s bands of N, O and F, is left out, so its count can be short.", "Energies are from the valence-band top, and states are counted down to −12 eV, or −17 for Tl 6s and Bi 6s. A shell may have gaps between its marks, so its centre is a mean and needn't be a level. Weight in a distant band can pull a mark far out, and the centre too.", "The shares of the highest filled and the lowest empty state are means over any states that are degenerate with them. Those within 0.3 eV can differ, since a flatter band nearby can outweigh that state.", "The rest of the states lies in shells that aren't named, such as most elements' outer s, or in no orbital, as between the atoms.", "These states are calculated without spin–orbit coupling, which would split Bi 6p and Tl 6p.", "The remaining notes are on the crystal's structure and ground state.", "The gap in r²SCAN is typically 20 to 30% too narrow, by our tests.", "With spin–orbit coupling a gap in r²SCAN is usually too narrow, so it needn't be nearer the real one than the gap without."], "values": {"filled_shells": {"Tl 6s": {"electrons_per_atom": 0.8, "centre_eV": -5.39, "lower_mark_eV": -6.7, "upper_mark_eV": -4.3}, "Tl 6p": {"electrons_per_atom": 0.7, "centre_eV": -3.22, "lower_mark_eV": -4.6, "upper_mark_eV": -1.7}, "Bi 6s": {"electrons_per_atom": 1.7, "centre_eV": -8.34, "lower_mark_eV": -10.1, "upper_mark_eV": -1.3}, "Bi 6p": {"electrons_per_atom": 1.4, "centre_eV": -3.31, "lower_mark_eV": -4.8, "upper_mark_eV": -1.2}, "Cl 3p": {"electrons_per_atom": 5.6, "centre_eV": -1.99, "lower_mark_eV": -3.6, "upper_mark_eV": -1.1}, "O 2p": {"electrons_per_atom": 4.9, "centre_eV": -2.45, "lower_mark_eV": -6.0, "upper_mark_eV": -0.6}}, "shares_within_0.3_eV_of_the_valence_band_top_percent": {"O 2p": 72, "Cl 3p": 10, "Bi 6s": 9, "Bi 6p": 6, "the rest": 2}, "shares_within_0.3_eV_of_the_conduction_band_bottom_percent": {"Bi 6p": 60, "O 2p": 12, "Tl 6s": 8, "Bi 6s": 1, "Cl 3p": 1, "the rest": 18}, "shares_of_the_highest_filled_state_percent": {"O 2p": 97, "the rest": 3}, "shares_of_the_lowest_empty_state_percent": {"Bi 6p": 67, "O 2p": 8, "Tl 6s": 5, "Bi 6s": 1, "the rest": 19}}, "structure": {"cell": {"a": 3.861, "c": 9.026}, "sites": [["Tl", "1a", 0, 0, 0], ["Bi", "2h", 0.5, 0.5, 0.2772], ["Cl", "1b", 0, 0, 0.5], ["O", "4i", 0, 0.5, 0.1548]], "relaxed_in": "r²SCAN", "starting_structure": "a calculated one, made by putting other elements into a structure from the Materials Project or the Crystallography Open Database and relaxing it with the learned potential PET-OMat"}, "ground_state": {"method": "r²SCAN", "program": "our DFT code", "energy_above_hull_meV_per_atom": 0, "magnetic_order": "none"}, "run_times": {"this_property": ["Our DFT code, r²SCAN single point with density of states (8 atoms, 147 k-points, 1,176-point k-mesh for the density of states): 10 s on 4 vCPUs (AMD EPYC)."]}}